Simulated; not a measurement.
{"formula": "Ca2In3Ge2", "space_group": "Cmmm", "property": "orbital make-up of the electronic states", "method": {"name": "r²SCAN, with Löwdin's projections of the states", "program": "our DFT code", "known_error": "In our tests on 61 crystals, our DFT code and VASP agreed within 0.05 eV on a centre and 1 point on a share nine times in ten, but another choice of orbitals often changes a share by 10 to 60% of itself, and typically moves a centre by 0.1 eV, or by 0.3 for an early metal's d and 0.7 for a metal's p."}, "notes": ["Our DFT code projects the states on free atoms' orbitals, made orthogonal by Löwdin's method, and our own script averages over energy, so counts and shares are approximate.", "A shell's centre is the mean energy of the middle 80% of its filled states, over all its element's atoms, and its marks are the means around their 10% and 90% points. Its count includes its share of the bonds, so a formally empty shell has one too.", "Energies are from the Fermi level, and states are counted down to −17 eV. A shell may have gaps between its marks, so its centre is a mean and needn't be a level. Weight in a distant band can pull a mark far out, and the centre too.", "Densities of states are of both spins, and are converged to about 5%, except beside narrow peaks and in dips. Those at the Fermi level are averaged over about 0.1 eV, so beside a steep edge they take in its tail.", "The rest of the states lies in shells that aren't named, such as most elements' outer s, or in no orbital, as between the atoms. Most metals' empty p shells aren't projected on, so their neighbours' counts and shares take in part of that weight.", "The empty d shell of Ca is projected on for the shares, and not for the counts.", "The d shell of Ca is wide enough to take in part of the neighbours' states, so its weight at the Fermi level can be too high.", "These states are calculated without spin–orbit coupling, which would split In 5p."], "values": {"filled_shells": {"In 5s": {"electrons_per_atom": 1.3, "centre_eV": -4.89, "lower_mark_eV": -8.2, "upper_mark_eV": -1.2}, "In 5p": {"electrons_per_atom": 2.0, "centre_eV": -2.95, "lower_mark_eV": -7.4, "upper_mark_eV": -0.5}, "Ge 4s": {"electrons_per_atom": 1.5, "centre_eV": -8.75, "lower_mark_eV": -11.2, "upper_mark_eV": -3.3}, "Ge 4p": {"electrons_per_atom": 3.3, "centre_eV": -2.97, "lower_mark_eV": -7.1, "upper_mark_eV": -0.9}}, "states_at_the_fermi_level_per_eV_per_atom": 0.39, "mean_states_per_eV_per_atom_in_ranges_from_the_fermi_level": {"−1.5 to 0 eV": 0.41, "−0.3 to 0 eV": 0.39, "0 to 0.3 eV": 0.38, "0 to 1.5 eV": 0.43}, "shares_at_the_fermi_level_percent": {"In 5p": 40, "Ca 3d": 23, "Ge 4p": 17, "In 5s": 12, "Ge 4s": 4, "the rest": 4}, "states_at_the_fermi_level_per_eV_per_atom_of_its_element": {"Ca 3d": 0.32, "In 5s": 0.11, "In 5p": 0.36, "Ge 4s": 0.057, "Ge 4p": 0.23}}, "structure": {"cell": {"a": 3.926, "b": 20.443, "c": 4.417}, "sites": [["Ca", "4i", 0, 0.1686, 0], ["In", "2a", 0, 0, 0], ["In", "4j", 0, 0.427, 0.5], ["Ge", "4j", 0, 0.2884, 0.5]], "relaxed_in": "r²SCAN", "starting_structure": "a calculated one from the Alexandria database"}, "ground_state": {"method": "r²SCAN", "program": "our DFT code", "energy_above_hull_meV_per_atom": 81, "magnetic_order": "none"}, "notes_on_the_results": {"notes": ["Within 1.5 eV of the Fermi level the density of states, per eV and atom and averaged over about 0.1 eV, is highest (0.52) at the upper end of that range. Within 1.5 eV of the Fermi level it is lowest (0.36) at −1.00 eV."]}, "run_times": {"this_property": ["Our DFT code, r²SCAN single point with density of states, 2 runs (7 atoms, 648 k-points, 4,335-point k-mesh for the density of states): 36 to 37 s each on 16 vCPUs (AMD EPYC).", "Of these, the runs added for the analysis of the shells (methods run: r²SCAN) used 9.9 vCPU-minutes.", "Of these, the runs added for the analysis of the Fermi level (methods run: r²SCAN) used 9.6 vCPU-minutes.", "A calculation may also rest on runs that weren't added for it."]}}